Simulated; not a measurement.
{"formula": "Tm2CoGe2", "space_group": "C2/m", "property": "electric field gradients and quadrupole couplings", "method": {"name": "r²SCAN", "program": "our DFT code", "known_error": "In our tests on 74 crystals, none a known magnet or with a U, 83 quadrupole couplings lay typically 10% from the measured ones, but small ones can be far off, and in four salts with nearly degenerate d orbitals Fe's Mössbauer splittings were mostly 1.6 to 3 times too large."}, "notes": ["The gradients are for atoms at rest. Vzz is the tensor's principal value of largest size. A coupling is the size of eQVzz/h, for the isotope's tabulated quadrupole moment Q (Stone, IAEA, INDC(NDS)-0833, 2021). A site's number counts its element's sites in the structure's order.", "The gradients are those of the magnetic state, whose order, uneven filling of the orbitals or slight distortion can give a site a gradient or an asymmetry that the structure's symmetry forbids. Where it makes a site's atoms differ, the largest is given. An NQR line leaves out the hyperfine field of that order, which would split it.", "In our tests on five metals of lanthanides with 4f in the core, each relaxed in both codes, our DFT code's and VASP's gradients at atoms other than the lanthanide and Pt differed by up to a quarter, and small ones and their asymmetries by more.", "Any hyperfine field from the 4f moments of Tm is left out.", "The remaining notes are on the crystal's structure and ground state.", "Tm is calculated as trivalent, with its 4f electrons held in the core, so their moment and levels are left out. Its PAW file is pslibrary's, regenerated with an added f projector that was set by agreement with VASP.", "r²SCAN puts the magnetic metals Cr, Fe and Co too low in energy beside many of their compounds, so one that has been made can seem unstable, most of all where that element is among its competing phases."], "caution": "Some of these results are doubtful; see the notes after them.", "structure": {"cell": {"a": 10.218, "b": 4.131, "c": 10.017, "beta": 117.27}, "sites": [["Tm", "4i", 0.0075, 0, 0.3334], ["Tm", "4i", 0.1895, 0, 0.1164], ["Co", "4i", 0.2724, 0, 0.6589], ["Ge", "4i", 0.3445, 0, 0.4398], ["Ge", "4i", 0.4853, 0, 0.1211]], "relaxed_in": "r²SCAN", "starting_structure": "a calculated one from the Materials Project"}, "values": {"sites": {"Tm1": {"Vzz_1e21_V_per_m2": null}, "Tm2": {"Vzz_1e21_V_per_m2": null}, "Co": {"Vzz_1e21_V_per_m2": 4.48, "asymmetry": 0.62, "Vzz_axis": "towards a neighbouring Ge", "isotope": "59Co", "quadrupole_coupling_size_MHz": 45.5, "highest_NQR_line_MHz": 9.35}, "Ge1": {"Vzz_1e21_V_per_m2": 11.9, "asymmetry": 0.57, "isotope": "73Ge", "quadrupole_coupling_size_MHz": 56.2, "highest_NQR_line_MHz": 9.11}, "Ge2": {"Vzz_1e21_V_per_m2": 10.4, "asymmetry": 0.02, "isotope": "73Ge", "quadrupole_coupling_size_MHz": 49.2, "highest_NQR_line_MHz": 8.2}}}, "ground_state": {"method": "r²SCAN", "program": "our DFT code", "energy_above_hull_meV_per_atom": 14, "magnetic_order_without_4f_moments": "antiferromagnetic"}, "notes_on_the_results": {"notes": ["In 10²¹ V/m², Vzz comes out as −8.1 (asymmetry 0.26) at Tm1 and −5.16 (asymmetry 0.21) at Tm2. That isn't given as a value, since the 4f electrons are frozen as a round shell, which leaves out their own gradient.", "By Löwdin's projections, Co's d orbitals hold 7.95 electrons, and dxy + dx²−y² − (dxz + dyz)/2 − dz² is +0.02, with z along the axis of Vzz. These counts move charge from anions to cations, so they compare only between sites with like neighbours, and to about 0.03 electron. A positive imbalance makes Vzz more positive, but uneven p orbitals, which aren't counted, often outweigh it.", "At Ge1 and Ge2, a coarser mesh of k-points may change the gradient by up to a quarter, or by 0.04 × 10²¹ V/m² where it is small.", "The remaining notes are on the crystal's structure and ground state.", "DFT often gives a metal weak moments, outside its 4f shells, that the real one lacks, so this one's may not be real."]}, "run_times": {"this_property": ["Our DFT code, r²SCAN single point with electric field gradients, 2 runs (20 atoms, spin-polarised): 2.6 min (240 k-points) and 6.3 min (480 k-points) on 16 vCPUs (AMD EPYC).", "Our DFT code, r²SCAN single point (20 atoms, 270 k-points, spin-polarised): 3.3 min on 16 vCPUs (AMD EPYC).", "Together these used 3.2 vCPU-hours."]}}